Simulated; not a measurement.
{"formula": "BaAgSn2S4", "space_group": "Cmcm", "property": "band gap", "method": {"name": "HSE06, without phonons or spin–orbit coupling, but for the values that name the coupling", "program": "dft", "known_error": "In our tests HSE06 closed several narrow gaps, of up to 0.3 eV, and an optical one of 0.75 eV. A zero can also be false where the real crystal has a lower symmetry."}, "notes": ["The calculation keeps the crystal's symmetry, so it could miss a gap that needs orbitals or charges to order, or atoms to pair."], "structure": {"cell": {"a": 4.196, "b": 13.149, "c": 14.154}, "sites": [["Ag", "4c", 0, 0.1515, 0.25], ["Ba", "4c", 0, 0.8805, 0.25], ["Sn", "8f", 0, 0.3716, 0.5547], ["S", "4a", 0, 0, 0], ["S", "4c", 0, 0.554, 0.25], ["S", "8f", 0, 0.2702, 0.1083]], "relaxed_in": "r²SCAN+rVV10", "starting_structure": "a calculated one from the Alexandria database"}, "values": {"band_gap_eV": 0.0, "band_gap_with_spin_orbit_eV": 0.0}, "ground_state": {"method": "r²SCAN+rVV10", "program": "dft", "energy_above_hull_meV_per_atom": 117, "band_gap_eV": 0.0, "band_gap_with_spin_orbit_eV": 0.0, "magnetic_order": "none"}, "notes_on_the_results": {"notes": ["When HSE06 is made self-consistent with spin–orbit coupling, there is still no gap."]}, "run_times": {"this_property": ["HSE06 single point with band energies (16 atoms, 40 k-points, bands at 10 k-points): 40 s on 32 vCPUs (Intel Xeon).", "HSE06 single point (16 atoms, 40 k-points): 15 s on 32 vCPUs (AMD EPYC).", "r²SCAN+SOC single point with band energies (16 atoms, 80 k-points, with a search for the band edges over many further k-points): 38 s on 16 vCPUs (Intel Xeon).", "HSE06+SOC single point with band energies (16 atoms, 40 k-points, bands at 5 k-points): 4.2 min on 32 vCPUs (Intel Xeon).", "r²SCAN single point (16 atoms, 24 k-points): 13 s on 4 vCPUs (Intel Xeon).", "r²SCAN single point (16 atoms, 240 k-points): 13 s on 16 vCPUs (Intel Xeon).", "r²SCAN single point with band energies (16 atoms, 180 k-points, bands at 130 k-points): 18 s on 16 vCPUs (Intel Xeon).", "Together these used 3.1 vCPU-hours."]}}